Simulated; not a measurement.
{"series": "Ir through sheets with two chalcogen vacancies, one in each face and as close as they can be", "what_changes": "the sheet", "about": "These values are gathered from the members' own records, and the series may have further members that aren't given here. A pair of members is compared in the methods that have both. The methods disagree on it if two put it in opposite orders, each by more than any stated margin, and it's otherwise too close to tell if one is within that margin. Signs are counted likewise. A percentage is null where the mean size is within the margin. Agreement between methods doesn't show that they're right.", "quantities": [{"quantity": "the barrier for one neutral atom to pass through, from where it lands on the upper face (0 where it falls into the opening; a low one can hide a deep trap, as it leaves out the energy to get away), in eV"}, {"quantity": "the atom's binding energy in the deepest minimum that was found at the opening with the sheet's atoms in their places, from the free atom (positive where it binds), in eV", "methods_and_checks": ["Plane-wave PAW DFT in our DFT code, on a neutral, free-standing sheet. r²SCAN+rVV10 (in TaS₂ and NbS₂, rev-vdW-DF2) relaxed the minima and paths, which the learned potential PET-MAD-S 1.6 proposed, and the other functionals are single points at its structures. The barriers are unchecked, as we found no measured one for a metal's passage through a known opening. Against related measurements, mostly on supported sheets or bulk crystals, r²SCAN+rVV10 missed two of our marks. Taking a top under the free atom's energy plus 0.3 eV as passable, it gave 4 of 5 reported outcomes (3 of them inferred with DFT's help), but not the only one that was blocked, Au at bilayer silica. For K on graphene it gave a binding 46% (0.46 eV) stronger, and a height just over 7% lower, than those on graphite, against marks of 25% and 7%. It met our marks on 6 bond lengths in graphene's holes (1.2% off on average; 4 are EXAFS fits of N-doped carbon powders) and on adatoms' sites and magnetism (5 of 6 right, but not Co's site). The search can miss a lower path or minimum. A second one, with other random starts and twice the effort, moved 5 of 58 random cases' barriers by over 0.1 eV: one down by 0.4 eV (53%), and four up by 8 to 14%. Another learned potential led DFT to a barrier over 0.1 eV lower in 2 of 27 (by 4 to 5%), and to such a deeper minimum in 1 of 28 (by 7% of its binding). Cells about twice as large moved 10 barriers by 0.05 eV on average (1.5% of their mean, but 45% of the smallest), and their binding energies by up to 7%, though the cases that depend most on the k-mesh weren't among them. In 4 cases VASP, on the same structures, differed by up to 0.02 eV in the barrier (at most 8%) and up to 0.13 eV in the binding energy (29% of that one)."], "members": [{"member": "monolayer 1H-MoSe₂", "r²SCAN+rVV10": 5.47, "HSE06+rVV10": 5.39, "rev-vdW-DF2": 5.71, "RPBE": 4.52}, {"member": "monolayer 1H-MoS₂", "r²SCAN+rVV10": 5.33, "HSE06+rVV10": 5.32, "rev-vdW-DF2": 5.59, "RPBE": 4.38}, {"member": "monolayer 1H-MoTe₂", "r²SCAN+rVV10": 6.9, "HSE06+rVV10": 6.88, "rev-vdW-DF2": 7.08, "RPBE": 5.83}, {"member": "monolayer 1H-NbS₂", "rev-vdW-DF2": 8.17, "r²SCAN+rVV10": 7.97, "RPBE": 6.89}, {"member": "monolayer 1H-TaS₂", "rev-vdW-DF2": 8.5, "r²SCAN+rVV10": 8.38, "RPBE": 7.18}, {"member": "monolayer 1H-WSe₂", "r²SCAN+rVV10": 5.41, "HSE06+rVV10": 5.37, "rev-vdW-DF2": 5.63, "RPBE": 4.45}, {"member": "monolayer 1H-WS₂", "r²SCAN+rVV10": 5.29, "HSE06+rVV10": 5.29, "rev-vdW-DF2": 5.51, "RPBE": 4.32}, {"member": "monolayer 1T-HfSe₂", "r²SCAN+rVV10": 8.63, "HSE06+rVV10": 8.37, "rev-vdW-DF2": 8.61, "RPBE": 7.46}, {"member": "monolayer 1T-HfS₂", "r²SCAN+rVV10": 8.42, "HSE06+rVV10": 8.21, "rev-vdW-DF2": 8.43, "RPBE": 7.27}, {"member": "monolayer 1T-PtSe₂", "note": "In r²SCAN+rVV10 a minimum with an atom of the sheet out of its place lies 1.09 eV deeper.", "r²SCAN+rVV10": 5.95, "HSE06+rVV10": 5.75, "rev-vdW-DF2": 6.02, "RPBE": 4.89}, {"member": "monolayer 1T-PtS₂", "note": "In r²SCAN+rVV10 a minimum with an atom of the sheet out of its place lies 1.25 eV deeper. ", "r²SCAN+rVV10": 5.59, "HSE06+rVV10": 5.53, "rev-vdW-DF2": 5.48, "RPBE": 4.29}, {"member": "monolayer 1T-SnS₂", "r²SCAN+rVV10": 7.25, "HSE06+rVV10": 7.17, "rev-vdW-DF2": 7.14, "RPBE": 6.01}, {"member": "monolayer 1T-ZrS₂", "r²SCAN+rVV10": 7.76, "HSE06+rVV10": 7.57, "rev-vdW-DF2": 7.84, "RPBE": 6.66}]}]}